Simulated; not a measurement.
{"formula": "CuMg30NiO32", "space_group": "P4/mmm", "property": "magnetic ground state among collinear orders", "method": {"name": "r²SCAN+U (U = 2.4 eV on Ni)", "program": "dft", "known_error": "On oxides and halides with a U in our tests, it told rightly whether a magnet has a net moment or is an antiferromagnet in 158 of 184, missed measured ordered moments by 0.3 μB on average, and gave an order to 10 of 11 that really have none. Its competing phases and elements may have used any of our builds. Put on one zero, their energies agreed within 0.13 meV per atom in nine of ten, but about one magnetic run in fifty ended in another state."}, "notes": ["The moments are spins alone, and a site's is that within a sphere whose radius is about 0.4 of its atom's shortest bond.", "A label such as O1 counts that element's sites, in the structure's order.", "r²SCAN binds monovalent Cu in oxides too weakly against divalent Cu and the metal, by about 0.1 eV for each Cu atom in our test against measurement. So it makes Cu₂O unstable against CuO and Cu, though the real one is stable."], "caution": "Some of these results are doubtful; see the notes after them.", "values": {"magnetic_order": "ferromagnetic", "kind_of_order_is_decided_in_this_method": false, "net_moment_μB_per_formula_unit": 3.0, "magnetisation_T": 0.059, "site_moments_μB": {"Cu": 0.69, "Ni": 1.66, "O1": 0.04, "O4": 0.08, "O5": 0.04}, "list_of_orders": [{"order": "spins opposed in none of the Cu–Ni pairs at 4.23 Å and all of the Cu–Cu pairs at 8.39 Å", "energy_meV_per_magnetic_atom": -0.1}, {"order": "spins opposed in none of the Cu–Ni pairs at 4.23 Å and half of the Cu–Cu pairs at 8.39 Å", "energy_meV_per_magnetic_atom": 0.0}, {"order": "parallel spins", "energy_meV_per_magnetic_atom": 0}, {"order": "Cu opposed to Ni (spins opposed in all of the Cu–Ni pairs at 4.23 Å and none of the Cu–Cu pairs at 8.39 Å)", "energy_meV_per_magnetic_atom": 5.2}]}, "structure": {"cell": {"a": 8.388, "c": 8.452}, "sites": [["Cu", "1a", 0, 0, 0], ["Mg", "1c", 0.5, 0.5, 0], ["Mg", "1d", 0.5, 0.5, 0.5], ["Mg", "2e", 0, 0.5, 0.5], ["Mg", "2f", 0, 0.5, 0], ["Mg", "4j", 0.2493, 0.2493, 0], ["Mg", "4k", 0.2493, 0.2493, 0.5], ["Mg", "8s", 0.2475, 0, 0.2517], ["Mg", "8t", 0.2496, 0.5, 0.2502], ["Ni", "1b", 0, 0, 0.5], ["O", "2g", 0, 0, 0.2607], ["O", "2h", 0.5, 0.5, 0.2494], ["O", "4i", 0, 0.5, 0.2484], ["O", "4l", 0.2467, 0, 0], ["O", "4m", 0.2537, 0, 0.5], ["O", "4n", 0.2491, 0.5, 0], ["O", "4o", 0.2502, 0.5, 0.5], ["O", "8r", 0.2497, 0.2497, 0.2497]], "relaxed_in": "r²SCAN+U (U = 2.4 eV on Ni)", "starting_structure": "a calculated one from the Materials Project"}, "ground_state": {"method": "r²SCAN+U", "program": "dft", "energy_above_hull_meV_per_atom": 9}, "notes_on_the_results": {"notes": ["By their coarse meshes of k-points, the list's energies can be several meV off.", "The magnetic order is undecided, since the lowest states are too close to rank with confidence. One of them has opposed spins and no net moment, and the values are for another. The pairs that O bridges at over 140° are Cu–O–Ni at 4.23 Å (180°).", "No state is clearly lower than this one, of those found from ten collinear starts. The list's distances and energies, per Cu or Ni atom, are from rougher runs with fewer k-points, on the structure relaxed from parallel spins. With the full k-points, and relaxed only where that promised a gain, the best other state lies 0.1 meV per Cu or Ni atom lower. That is so slight that parallel spins are shown by convention. In the rougher runs, an opposed order at +2.5 meV per Cu or Ni atom has a gap in r²SCAN+U that is 0.10 eV narrower than parallel spins'. The list leaves out further states, from +2.5 up.", "The crystal has moments on Cu, which has no U, and in our tests on such compounds the gap in r²SCAN+U was typically a third of HSE06's."]}}